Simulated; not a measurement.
{"step": "CH3NCHO* + O* → CH3NCO* + OH*", "face": "Cu(111)", "about": "Part of a network of reactions for the thermal atomic layer deposition of Cu on itself. The slab was cut from the crystal at rev-vdW-DF2's lattice (a = 3.608 Å), and is 6.2 Å thick, with its lowest 50% of atoms held. In rev-vdW-DF2's tests of this slab with Cl, CO and an adatom, a finer k-mesh than the energies' moved an energy of adsorption by up to 0.02 eV (1.4%), a wider cell (where the site was the same) by 0.03 eV (2.2%), and more held layers by 0.04 eV (3.0%), where the percentages are of those energies' mean size.", "method": "Plane-wave PAW DFT in our DFT code. rev-vdW-DF2 made the structures and vibrations, from starts that learned potentials proposed, and r²SCAN+rVV10, optB88-vdW and RPBE are single points on those structures. optB88-vdW is close kin to rev-vdW-DF2, so their agreement shows little, and RPBE has no dispersion, so it binds large fragments too weakly. A star marks what is adsorbed. Each fragment is alone in its cell on a clean face, where a film that grows is crowded and rough. Energies are electronic, with no zero-point energy unless they say so. The slab is Cu64, with its lowest 32 atoms held, in a cell of 0.90 nm² by 22.5 Å, with a dipole correction. Its k-mesh is 2×2 shifted for structures and 4×4 shifted for energies, which are extrapolated from a Gaussian smearing of 0.2 eV. Each energy had a search for lower electronic states. rev-vdW-DF2's also tested for a magnet, and the other methods have spin only where it found one. Wavenumbers are with the slab held still, so by the reduced mass the stretch of a bond to one of its atoms is too low, by up to about half where that atom is much the lighter. Reactants and products are each at their lowest found, and apart, from runs that aren't among those timed here. Atoms count as bonded within 1.22 times the sum of their covalent radii plus 0.1 Å, and hollows of different stacking aren't told apart.", "search": "The learned potential PET-MAD began 18 scans and 40 guesses with the bonds half made, and refined the lowest, which it also tried at 24 other places. Another learned potential climbed from 32 copies of the lowest tops. DFT tried 3 of the lowest paths, and a lower one may exist. Moves between sites and conformers are taken to be faster than the step. One calculator jumped between all these structures, which is the likely cause of any warning on its trajectory's energy.", "known_errors": ["Against 15 barriers of small molecules on Ru, Rh, Ir and NiAl, derived from measurements (three are those of functionals that match molecular beams, one of them RPBE), the mean absolute error was 0.41 eV (46% of the mean size) in rev-vdW-DF2, 0.50 (55%) in r²SCAN+rVV10, 0.35 (39%) in optB88-vdW and 0.16 (18%) in RPBE. On average rev-vdW-DF2 put the 7 from the gas 0.56 eV (77%) too low, the 5 splittings on the surface 0.29 eV (31%) too low and the 3 recombinations 0.28 eV (22%) too high. In rev-vdW-DF2, 29 differences between them of over 0.2 eV (0.87 on average) were 58% off, and 86% had the right sign. So rev-vdW-DF2 missed our pass mark (0.2 eV and 25%, with differences under 50% off and 85% right in sign). RPBE met it. Trends between faces are barely tested. No measured case had a halogen, a precursor or a large ligand, or was on Mo or a silicide.", "A random 162 steps were searched again on PET-MAD alone, about three times as hard and from another seed. In rev-vdW-DF2 its top was over 0.1 eV lower (about 14% of a typical barrier) in 24, and that much higher in 11. Only 10 of the lower ones were converged saddles that lead to the products, and those were at most 0.5 eV lower.", "As a test of the program alone, VASP made r²SCAN+rVV10 single points on the same structures for 1099 steps of smaller fragments without spin. Its barriers differed from our DFT code's by a mean 0.004 eV (0.6% of their mean size), and by at most 0.03."], "outcome": "The top is a saddle that was converged on DFT's forces, with a negative curvature along its mode. DFT relaxations from its two sides gave the structures before and after it. Those could stop at 0.05 eV/Å, so either may be a shelf and no true minimum.", "top_above_the_reactants_eV": {"rev-vdW-DF2": 1.57, "r²SCAN+rVV10": 1.6, "optB88-vdW": 1.63, "RPBE": 1.83, "range": "0.26 eV, 16% of their mean size (0.06 eV without RPBE)"}, "reaction_energy_eV": {"rev-vdW-DF2": 0.29, "r²SCAN+rVV10": 0.3, "optB88-vdW": 0.36, "RPBE": 0.34, "range": "0.07 eV, 22% of their mean size (0.07 eV without RPBE)", "signs": "agree"}, "rates": {"about": "By transition-state theory, at kT/h over the highest in free energy of the top and the two sides, with no tunnelling, diffusion or count of equivalent paths. Where two fragments meet, a constant is per site, and is to be multiplied by both coverages. The adsorbate's atoms vibrate harmonically on a rigid slab, with imaginary modes and those under 50 cm⁻¹ raised to that, which understates the entropy of what is loosely bound.", "°C": [200, 300, 400], "forward": {"rev-vdW-DF2_zero_point_change_to_the_top_eV": -0.2, "rev-vdW-DF2_prefactor_over_the_top_at_300_°C_per_s": "1.0e+13", "log10_rate_constant_per_s": {"rev-vdW-DF2": [-1.7, 0.9, 2.8], "r²SCAN+rVV10": [-2.0, 0.7, 2.6], "optB88-vdW": [-2.3, 0.5, 2.4], "RPBE": [-4.5, -1.3, 0.9], "range": [2.8, 2.2, 1.9], "range_without_RPBE": [0.6, 0.4, 0.4]}}, "backward": {"rev-vdW-DF2_zero_point_change_to_the_top_eV": -0.13, "rev-vdW-DF2_prefactor_over_the_top_at_300_°C_per_s": "3.7e+12", "log10_rate_constant_per_s": {"rev-vdW-DF2": [0.3, 2.4, 3.9], "r²SCAN+rVV10": [0.1, 2.3, 3.8], "optB88-vdW": [0.4, 2.5, 4.0], "RPBE": [-1.9, 0.6, 2.4], "range": [2.3, 1.9, 1.6], "range_without_RPBE": [0.3, 0.2, 0.2]}}}, "in_rev-vdW-DF2": {"apart": {"CH3NCHO*": "N to 1 Cu; O to 1 Cu", "O*": "O to 3 Cu", "CH3NCO*": "N to 2 Cu; C to 1 Cu", "OH*": "O to 3 Cu"}, "along_the_path": {"before": {"eV_against_the_top_on_the_structures_mesh": -1.69, "parting_C6–H7_Å": 1.11, "forming_H7–O9_Å": 4.42, "bonded": "N to 1 Cu; O to 1 Cu; O to 3 Cu"}, "top": {"eV_against_the_top_on_the_structures_mesh": 0.0, "parting_C6–H7_Å": 1.45, "forming_H7–O9_Å": 1.18, "bonded": "N to 1 Cu; O to 2 Cu; O to 3 Cu"}, "after": {"eV_against_the_top_on_the_structures_mesh": -1.36, "parting_C6–H7_Å": 2.9, "forming_H7–O9_Å": 0.98, "bonded": "O to 3 Cu"}}, "at_the_top": {"bonds_to_the_slab_Å": {"N5–Cu(s)": [2.04], "O8–Cu(s)": [2.03, 2.19], "O9–Cu(s)": [1.93, 1.95, 2.19]}, "own_bonds_Å": {"C1–H2": 1.1, "C1–H3": 1.11, "C1–H4": 1.1, "C1–N5": 1.47, "N5–C6": 1.32, "C6–O8": 1.31, "H7–O9": 1.18}, "bader_charge_e": -1.43, "bader_charges_e": {"C1": 0.32, "H2": 0.02, "H3": -0.0, "H4": 0.03, "N5": -1.12, "C6": 1.02, "H7": 0.44, "O8": -1.12, "O9": -1.03}, "work_function_eV": {"clean": 5.02, "with_it": 4.9}, "d_band_centre_of_the_bonded_atoms_when_clean_eV": -2.44, "largest_move_of_a_slab_atom_Å": 0.19, "wavenumbers_cm-1": "1375i 72 81 101 115 192 256 261 275 339 396 408 565 652 942 1069 1082 1155 1214 1326 1344 1403 1430 1432 2820 2982 3031", "structure_Å": "C1 0.00 0.00 2.80; H2 -1.08 -0.17 2.92; H3 0.43 -0.90 2.31; H4 0.46 0.11 3.79; N5 0.20 1.21 1.99; C6 1.35 1.83 2.14; H7 2.53 0.99 2.10; O8 1.59 3.00 1.59; O9 3.25 0.41 1.36; Cu(s) -0.76 1.25 0.19; Cu(s) 0.45 3.53 0.00; Cu(s) 3.06 3.47 0.05; Cu(s) 3.04 -1.08 0.11; Cu(s) 1.79 1.12 -0.10; Cu(s) 4.42 1.28 0.09"}}, "run_times": ["a search for a fragment's poses with the learned potential PET-MAD (72 atoms): 683 s on 16 vCPUs (Intel Xeon).", "a search for a step's saddles with the learned potential PET-MAD (73 atoms): 2,396 s on 16 vCPUs (Intel Xeon).", "rev-vdW-DF2 search for a saddle and its ends in our DFT code, with the learned potential PET-MAD choosing the steps (73 atoms): 2,702 s on 16 vCPUs (Intel Xeon).", "rev-vdW-DF2 relaxation of a slab in our DFT code (64 atoms): 33 s on 16 vCPUs (AMD EPYC).", "rev-vdW-DF2 single point on a slab in our DFT code, with a search for lower electronic states, 3 runs (64 to 73 atoms): 61 to 941 s each on 16 vCPUs (AMD EPYC, Intel Xeon).", "r²SCAN+rVV10 single point on a slab in our DFT code, with a search for lower electronic states, 2 runs (64 to 73 atoms): 156 to 546 s each on 16 vCPUs (AMD EPYC, Intel Xeon).", "optB88-vdW single point on a slab in our DFT code, with a search for lower electronic states, 2 runs (64 to 73 atoms): 51 to 72 s each on 16 vCPUs (AMD EPYC).", "RPBE single point on a slab in our DFT code, with a search for lower electronic states, 2 runs (64 to 73 atoms): 42 to 150 s each on 16 vCPUs (AMD EPYC, Intel Xeon).", "searches for saddles and their ends with a learned potential, and not DFT (73 atoms): 19 s on one shared H100.", "rev-vdW-DF2 force constants of an adsorbate by finite differences in our DFT code, 2 runs (73 atoms): 327 to 399 s each on 16 vCPUs (AMD EPYC)."]}